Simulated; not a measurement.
{"formula": "NaCu2NbS4", "space_group": "Ama2", "property": "Seebeck coefficient against doping and temperature", "of": {"carriers": "holes"}, "method": {"name": "Boltzmann equation at a constant relaxation time, on HSE06's bands with spin–orbit coupling, as our own script fitted them to its levels and r²SCAN's", "program": "The DFT code and BoltzTraP2 26.3.1", "known_error": "In our only tests with gaps over 1 eV in r²SCAN, on three oxides and TiCoSb, whose gaps reach 2.2 eV, it fell short of all 14 measured coefficients, typically by a third. Our checks add no k-points between the lines that a note describes, so a value can occasionally be off by several times what they show, above all where many bands cross near an edge, as in a supercell."}, "notes": ["Each mass is that of one parabolic band with as many holes and the same conductivity or Seebeck coefficient.", "The values without an axis are for grains of all orientations side by side.", "While one sign of carrier conducts, the coefficient depends on how the relaxation time changes with energy, and not on its length. The second set of values has scattering in proportion to the density of states, which in doped crystals missed measurements by more, nearly always falling short, and sometimes had the wrong sign.", "Doping only moves the Fermi level in the static crystal's bands, which is crude at 10²¹ per cm³. Phonon drag and polarons are left out, and whether the crystal can be so doped or so heated isn't calculated.", "The remaining notes are on the crystal's structure and ground state.", "r²SCAN puts Cu's and Ag's filled d levels too high, so such a compound's gap is typically 0.6 to 1.1 eV too narrow, and can close."], "caution": "Some of these results are doubtful; see the notes after them.", "structure": {"cell": {"a": 7.528, "b": 18.346, "c": 5.541}, "sites": [["Na", "4b", 0.25, 0.1707, 0], ["Cu", "4a", 0, 0, 0.0819], ["Cu", "4b", 0.25, 0.3971, 0.0678], ["Nb", "4b", 0.25, 0.3895, 0.5658], ["S", "4b", 0.25, 0.2934, 0.3071], ["S", "4b", 0.25, 0.4958, 0.3329], ["S", "8c", 0.0046, 0.3961, 0.8148]], "relaxed_in": "r²SCAN", "starting_structure": "a measured one from the Crystallography Open Database"}, "values": {"net_doping_per_cm3": [1e+18, 1e+19, 1e+20, 1e+21], "seebeck_coefficient_microvolt_per_K": {"300 K": [657, 460, 271, 118], "600 K": [752, 554, 357, 166], "900 K": [785, 586, 388, 190]}, "seebeck_coefficient_with_scattering_by_density_of_states_microvolt_per_K": {"300 K": [556, 359, 177, 83], "600 K": [694, 496, 303, 142], "900 K": [754, 555, 359, 174]}, "seebeck_coefficient_by_axis_microvolt_per_K": {"a": {"300 K": [658, 461, 272, 109], "600 K": [741, 543, 345, 151], "900 K": [770, 571, 373, 173]}, "b": {"300 K": [594, 397, 203, 38], "600 K": [676, 478, 280, 93], "900 K": [720, 522, 324, 131]}, "c": {"300 K": [694, 496, 307, 157], "600 K": [794, 596, 398, 203], "900 K": [818, 620, 421, 219]}}, "conductivity_over_relaxation_time_1e18_per_ohm_m_s": {"300 K": [0.017, 0.16, 1.6, 13], "600 K": [0.013, 0.13, 1.3, 12], "900 K": [0.011, 0.11, 1.1, 10]}, "conductivity_over_relaxation_time_by_axis_1e18_per_ohm_m_s": {"a": {"300 K": [0.033, 0.32, 3.1, 26], "600 K": [0.024, 0.24, 2.4, 21], "900 K": [0.02, 0.2, 1.9, 18]}, "b": {"300 K": [0.0064, 0.063, 0.56, 2.3], "600 K": [0.0028, 0.028, 0.26, 1.6], "900 K": [0.0017, 0.017, 0.16, 1.2]}, "c": {"300 K": [0.011, 0.11, 1.1, 11], "600 K": [0.012, 0.12, 1.2, 12], "900 K": [0.012, 0.12, 1.2, 12]}}, "fermi_level_below_the_valence_band_top_eV": {"300 K": [-0.12, -0.06, 0.0, 0.09], "600 K": [-0.32, -0.2, -0.08, 0.06], "900 K": [-0.54, -0.36, -0.18, 0.02]}, "conductivity_mass_in_electron_masses": {"300 K": [1.7, 1.7, 1.8, 2.2], "600 K": [2.2, 2.2, 2.2, 2.4], "900 K": [2.5, 2.5, 2.5, 2.7]}, "seebeck_mass_in_electron_masses": {"300 K": [3.6, 3.6, 3.8, 4.4], "600 K": [3.7, 3.7, 3.7, 3.6], "900 K": [3.2, 3.2, 3.2, 2.9]}, "highest_power_factor_over_relaxation_time_1e10_W_per_m_K2_s": {"300 K": 19, "600 K": 33, "900 K": 37}, "doping_at_that_power_factor_per_cm3": {"300 K": 7e+20, "600 K": 9e+20, "900 K": 1e+21}, "seebeck_coefficient_at_that_power_factor_microvolt_per_K": {"300 K": 137, "600 K": 176, "900 K": 190}, "gap_of_these_bands_eV": 2.69}, "ground_state": {"method": "r²SCAN", "program": "dft", "energy_above_hull_meV_per_atom": 24, "magnetic_order": "none"}, "notes_on_the_results": {"notes": ["The bands are r²SCAN's, corrected by a fit to HSE06's own levels at 36 k-points. Near the edges the fit misses a point that is left out of it by about 4 meV, on average.", "The bands have a gap of 2.69 eV, against a gap of 1.92 eV in r²SCAN with spin–orbit coupling.", "Within 0.3 eV of their top, the valence bands have maxima at the zone-boundary point k = (0, 1, 0) (one valley), at the zone-boundary point k = (0, 0.5, 0.5) (2 valleys, 0.02 eV lower), at a point near k = (0.06, 0, 0.5) (one valley, in one spin–orbit branch, 0.09 eV lower), at a point near k = (0, 0, 0.53) (2 valleys, in one spin–orbit branch, 0.09 eV lower) and further off at other points. Here k is in the reciprocal axes of the conventional cell. Valleys with a barrier of under 15 meV between them count as one. Where the coupling parts the spins, a valley that is named for a point may lie beside it. Where two bands cross, the interpolation can make the crossing look like a valley.", "The sums count the calculated bands' states within 1.2 eV of the band edges, with BoltzTraP2's limit on the Fermi function's argument (fd._FD_XMAX) set to 60. For the second set, our script finds the mean squared velocity at each energy in bins of 0.005 meV, on up to eight randomly shifted k-meshes.", "BoltzTraP2 interpolated the bands from 283 k-points that symmetry leaves distinct, and misses further points near the edges by about 1 meV. The crystal's lattice planes lie up to 9.2 Å apart, so each k-point near a band edge was put on a line of 12 across the zone, at right angles to those planes. As a check, the sums were repeated with lines of half as many, and with a Fourier series that is smoother from one line to the next, each time with other random shifts. That changes the given tables of Seebeck coefficients and conductivities by 4% or less, with a coefficient's size taken as at least 86 μV/K and at most 500.", "The highest power factor is sought among the dopings of 10¹⁷ to 10²¹ per cm³ that give the coefficient the carriers' own sign, and leave the Fermi level within 0.5 eV of the gap. At 900 K it is still rising at one of those limits.", "The remaining notes are on the crystal's structure and ground state.", "The crystal's relaxation moved far from the starting structure."]}, "run_times": {"this_property": ["r²SCAN+SOC single point with band energies, 6 runs (16 atoms, 24 k-points): from 22 s (bands at 6 k-points) to 72 s (bands at 18 k-points) on 16 vCPUs (Intel Xeon), summing to 4.9 min.", "Gaussian-process model of a hybrid's correction to the bands, 3 runs: 2 to 3 s each on 4 vCPUs (AMD EPYC), summing to 7 s.", "HSE06+SOC single point with band energies, 4 runs (16 atoms, 15 k-points, light settings): from 1.7 min (bands at 6 k-points) to 4.8 min (bands at 9 k-points) on 32 vCPUs (Intel Xeon), summing to 12 min.", "r²SCAN+SOC single point with band energies, 2 runs (16 atoms, 24 k-points, bands at 85 k-points): 2.7 to 3.4 min each on 16 vCPUs (Intel Xeon).", "BoltzTraP2, band interpolation and Boltzmann transport, 3 runs (16 atoms, 34 bands): from 24 s to 41 s (both of those: 283 irreducible k-points) on 4 vCPUs (AMD EPYC), summing to 92 s.", "BoltzTraP2, band interpolation and search for valleys (16 atoms, 34 bands, 119 irreducible k-points): 5 s on 4 vCPUs (AMD EPYC).", "Together these used 9.7 vCPU-hours."]}}